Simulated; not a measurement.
{"formula": "In4Se3", "space_group": "Pnnm", "property": "barrier to an atom's migration", "of": {"atom": "Se", "mechanism": "interstitial", "path": "the easiest"}, "method": {"name": "r²SCAN+rVV10 in a supercell, on paths from nudged elastic bands in the learned potential PET-MAD", "program": "The DFT code, with UPET 0.3.1 and ASE 3.30 for the paths", "known_error": "For insulators' own interstitials we have compared only four barriers with measurements, and plain r²SCAN was 0.2 to 0.4 eV too low for F in three fluorites, and 0.06 for Ag in AgBr."}, "notes": ["The barrier is the least energy, above the lowest form of one isolated interstitial, at which the hops that were found join into an endless path. The energy to make the interstitial, its binding to other defects, and zero-point motion are left out.", "The supercell has 84 atoms and repeats every 12.3 Å, with the crystal's lattice held. The supercell is neutral, but its interstitial may pass charge to the crystal's bands, and a real one may be charged.", "The potential's own figures, the hops' lengths and the size corrections come from structures that the learned potential PET-MAD relaxed and DFT didn't. The potential was trained on r²SCAN.", "Each energy has its own size correction, for the strain between the defect and its periodic copies, which the potential finds in a cell of 168 atoms.", "An element's sites are numbered in the order in which the structure lists them.", "The search follows a limited number of forms and hops, and can miss a lower path.", "Fixed settings of the search for hops, unless a run says otherwise: BFGS relaxes the defect's forms to 0.015 eV/Å or for 150 steps, whichever comes first. Each hop is first relaxed halfway along, in up to 5 of the roomiest ways past the atoms in between. Only hops that may bear on a barrier, and a few more, get a band, by one of those ways. Another way gets one only if its middle lies below that band's top, so a lower way can be missed. A band starts with 5 to 9 images between its ends, and has springs of 1 eV/Å² and the improved tangent. FIRE moves it to 0.3 eV/Å or for 25 steps, and then, with its top image climbing and looser limits for the others, to 0.04 eV/Å or for 80 steps. A band that passes a resting place is split there. A top image that hasn't settled is then moved on its own, by BFGS. A hop is given up if its ends relax to other places, if over 0.12 eV/Å is left on its top image, or if an atom jumps over 2.2 Å between images. In a larger cell BFGS relaxes each form and saddle to 0.01 eV/Å or for 110 steps, with a saddle kept from moving along its unstable mode, or along its band if none is found. It counts as lost there if its fastest atom's distance to one of its 4 nearest neighbours changes by over 0.3 Å. Any band still running 120 minutes into the search is stopped, and so is any relaxation at 180 minutes.", "Fixed settings of the denser bands in PET-MAD: up to 12 hops that still have no saddle, and may decide the easiest path or the barrier that was asked for, get such bands from two starts, and keep the lower. Those have 7 to 35 images between their ends, whatever number the run has set, and springs of 5 eV/Å². FIRE moves them whole for up to 250 steps, and only then do their top images climb, by BFGS. They are given up 220 minutes into the search, and in this potential the search's other two limits on time are 180 minutes longer than usual.", "Fixed settings of DFT's correction of a hop: it takes up to 10 quasi-Newton steps, which start from the potential's force constants and move no atom over 0.2 Å. They end once the next is predicted to change the energy by under 0.02 eV, or 0.06 after the last that is allowed, and that change is added. A saddle whose first forces reach 0.15 eV/Å (rms) is also tested by a step off it, if any step is left."], "caution": "Some of these results are doubtful; see the notes after them.", "structure": {"cell": {"a": 12.369, "b": 15.302, "c": 4.099}, "sites": [["In", "4g", 0.0251, 0.1865, 0], ["In", "4g", 0.1048, 0.4253, 0], ["In", "4g", 0.1434, 0.0327, 0], ["In", "4g", 0.1607, 0.7099, 0], ["Se", "4g", 0.3432, 0.4241, 0], ["Se", "4g", 0.3484, 0.0957, 0], ["Se", "4g", 0.3609, 0.7704, 0]], "relaxed_in": "r²SCAN+rVV10", "starting_structure": "a calculated one from the Materials Project"}, "values": {"barrier_eV": 0.75, "path_crosses_the_crystal": "along c", "hops_calculated_in_DFT": [{"between": "form B and form D", "length_Å": 1.91, "saddle_above_the_lowest_form_eV": 0.75}], "neighbours_of_the_moving_atom": {"at_the_limiting_saddle": "3 In at 2.82 to 3.17 Å and 1 Se at 2.40 Å", "nearest_other_atom_there": "In at 3.36 Å", "nearest_In_there_had_they_not_moved": "2.27 to 3.20 Å"}, "size_correction_in_the_barrier_eV": 0.02, "by_the_learned_potential_alone": {"barrier_eV": 0.78, "energies_along_the_limiting_hop_without_size_correction_eV": [0.22, 0.31, 0.44, 0.51, 0.76, 0.57, 0.5], "limiting_hop_bows_by_Å": 0.5}}, "ground_state": {"method": "r²SCAN+rVV10", "program": "dft", "energy_above_hull_meV_per_atom": 9, "magnetic_order": "none"}, "notes_on_the_results": {"notes": ["As the potential relaxes it, without DFT, the interstitial can rest in several forms. Form A is at (0.04, 0.08, 0.21), with 3 In at 2.49 to 2.79 Å and 3 Se at 3.18 to 3.65 Å. Form B, which is 0.22 eV higher, is at (0.04, 0.45, 0.11), with 2 In at 2.46 to 2.82 Å, 2 more In at 3.00 to 3.05 Å and 5 Se at 3.27 to 3.73 Å (1 atom of In has moved 1.6 Å). Form C, which is 0.41 eV higher, is at (0.05, 0.75, 0.20), with 2 In at 2.48 to 2.51 Å, 1 more In at 3.03 Å and 3 Se at 3.09 to 3.36 Å (1 atom of In has moved 1.1 Å). Form D, which is 0.53 eV higher, is at (0.46, 0.03, 0.00), with 4 In at 2.93 to 3.09 Å and 1 Se at 2.36 Å. Form E, which is 0.55 eV higher, is at (0.39, 0.29, 0.29), with 2 In at 2.46 to 2.50 Å and 1 Se at 2.90 Å. Form F, which is 0.59 eV higher, is a pair of Se atoms 2.32 Å apart, in place of one on a site of Se1. Form G is 0.75 eV higher.", "The search found no way from form A onto the endless path that is as low as the path itself, whose forms lie about 0.2 eV or more above that one. That difference is part of the barrier, which therefore suits interstitials that have had time to settle among their forms. One that is already on the path moves more easily. The path also needs 1 other kind of hop, with a lower saddle, which this calculation left to the potential.", "The interstitial and the saddle were both started with a spin, and ended with none.", "On the potential's interstitial and saddle, r²SCAN+rVV10 found forces of 0.07 eV/Å (rms). Relaxing them in r²SCAN+rVV10 moved atoms by up to 0.17 Å. That took 1 step for the interstitial and 1 step for the saddle.", "Of 80 candidate hops, the potential has a finished band for 43. The search dropped 13 of the 80 beforehand, for lying over about 5 eV halfway or for sliding to another resting place. With no correction for the cell's size, it has the limiting hop's top at 0.76 eV. The lowest hops that this calculation left to the potential are one from form A to form A, of 1.73 Å along c, with its top at 0.19 eV; one from form B to form B, of 0.87 Å along c, at 0.42 eV; one from form F to form F, of 0.98 Å along c, at 0.57 eV. Those with no finished band include one from form C to form F, in which 3 atoms move, by 2.64, 2.60 and 0.94 Å, whose roughly relaxed middle lies at 0.84 eV.", "No barrier is given for all three directions, since the search in the learned potential failed to reach the saddle of a hop that may decide the barrier, and a second search, in PET-OMat, gave no sound path either.", "For such a defect a potential can be much farther from DFT than for a simple ion in a salt. To the potential this lattice is squeezed, with a mean pressure of 0.7 GPa, which can shift its own values.", "In the supercell the potential has 0.76 eV for the saddle that limits its own easiest path, and on the same structures, with no atom moved, a second potential, PET-OMat, has 0.54 eV.", "The remaining notes are on the crystal's structure and ground state.", "In r²SCAN+rVV10, a gap as narrow as this crystal's is often half the real one, or less."]}, "run_times": {"this_property": ["The learned potential PET-MAD, relaxations and nudged elastic bands for an interstitial's hops, then single points of the smaller cell in PET-OMat (85 atoms, at least 43 paths, minima and saddles relaxed again with 169 atoms): 3.9 h on 16 vCPUs (Intel Xeon).", "The learned potential PET-MAD, finite-difference Hessian to precondition DFT's steps, 2 runs (85 atoms): 66 to 67 s each on 4 vCPUs (AMD EPYC).", "r²SCAN+rVV10 single point, 4 runs (85 atoms, 2 k-points, spin-polarised): 37 to 45 s each on 16 vCPUs (AMD EPYC), summing to 2.7 min.", "Together these used 63 vCPU-hours."]}}